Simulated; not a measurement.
{"formula": "Y2MnHfO6", "space_group": "P2_1/c", "property": "effective masses", "method": {"name": "r²SCAN+U without spin–orbit coupling or phonons, as the bare bands' conductivity masses, averaged over each edge's carriers at 300 K", "program": "The DFT code and BoltzTraP2 26.3.1"}, "notes": ["A carrier's mass is the harmonic mean over directions.", "The distance to the next band is the least at one k-point, among the states within 0.1 eV of the edge.", "The moments are held in their order, which a real crystal may have lost at 300 K. Another order, even of nearly the same energy, can halve or double a heavy mass.", "Values are capped at 50 mₑ. A heavier mass is only rough, and the interpolation's noise can make it far too light.", "These masses can depend strongly on the U, and with the same U two codes differed by a quarter in one of our tests. Real carriers in such a crystal may hop as small polarons, which are left out.", "The remaining notes are on the crystal's structure and ground state.", "In our tests on oxides of divalent Mn or Ni, the gap in r²SCAN with a U was mostly too narrow, by up to 1.8 eV.", "r²SCAN+U can choose the wrong magnetic order, or give one to a crystal that really has none."], "caution": "Some of these results are doubtful; see the notes after them.", "structure": {"cell": {"a": 5.441, "b": 5.735, "c": 9.631, "beta": 122.97}, "sites": [["Y", "4e", 0.2187, 0.0626, 0.7432], ["Mn", "2a", 0, 0, 0], ["Hf", "2d", 0.5, 0, 0.5], ["O", "4e", 0.1319, 0.1892, 0.437], ["O", "4e", 0.2322, 0.7045, 0.4182], ["O", "4e", 0.4014, 0.0675, 0.2616]], "relaxed_in": "r²SCAN+U (U = 1.7 eV on Mn)", "starting_structure": "a calculated one from the Open Quantum Materials Database"}, "values": {"electron_mass_mₑ": 3.9, "electron_masses_by_direction_mₑ": {"at 15° from a": 1.6, "at 15° from the normal to the ab plane": 8.3, "along b": 33}, "electron_density_of_states_mass_mₑ": 4.7, "effective_density_of_conduction_states_at_300_K_per_cm3": 2.5e+20, "distance_to_the_next_conduction_band_of_its_spin_eV": 0.0, "hole_mass_mₑ": 16, "hole_masses_by_direction_mₑ": {"at 2° from a": 6.0, "at 2° from the normal to the ab plane": "over 50", "along b": "over 50"}, "hole_density_of_states_mass_mₑ": 12, "effective_density_of_valence_states_at_300_K_per_cm3": 1e+21, "distance_to_the_next_valence_band_of_its_spin_eV": 0.0}, "ground_state": {"method": "r²SCAN+U", "program": "dft", "energy_above_hull_meV_per_atom": 42, "magnetic_order": "antiferromagnetic"}, "notes_on_the_results": {"notes": ["Holes: 6.02 mₑ at 2° from a, 71 at 2° from the normal to the ab plane and 84 along b, with a harmonic mean of 15.6. Their density-of-states mass, with all bands and valleys, is 11.8 mₑ. At the edge's own wavevector, the next band of its spin lies 0.05 eV lower. Among the states within 0.1 eV of the edge, that vertical distance falls to zero.", "The magnetic cell is twice as large as the crystal's primitive cell. That folds the bands, so the next band can be the same one, brought from another wavevector."], "on_the_method": {"known_error": "We have no test on magnets or on bands as narrow as its electrons' and holes', whose masses depend strongly on the functional and the U, and whose real carriers often hop as small polarons."}}, "run_times": {"this_property": ["r²SCAN+U single point with band energies, 7 runs (40 atoms, 80 k-points, spin-polarised): from 74 s (bands at 38 k-points) to 4.3 min (bands at 211 k-points) on 16 vCPUs (AMD EPYC), summing to 25 min.", "BoltzTraP2, band interpolation and Boltzmann transport (40 atoms, 22 bands, 441 irreducible k-points): 5 s on 4 vCPUs (AMD EPYC).", "Together these used 6.7 vCPU-hours."]}}